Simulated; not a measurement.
{"formula": "Sr2CaAs2", "space_group": "Ibam", "property": "Seebeck coefficient against doping and temperature", "of": {"carriers": "electrons"}, "method": {"name": "Boltzmann equation at a constant relaxation time, on r²SCAN's bands with spin–orbit coupling and without rVV10", "program": "The DFT code and BoltzTraP2 26.3.1", "known_error": "In our only tests with gaps over 1 eV in r²SCAN, on three oxides and TiCoSb, whose gaps reach 2.2 eV, it fell short of all 14 measured coefficients, typically by a third."}, "notes": ["BoltzTraP2 interpolated the bands from 211 k-points that symmetry leaves distinct, and misses further points near the edges by about 1 meV.", "Each mass is that of one parabolic band with as many electrons and the same conductivity or Seebeck coefficient.", "The values without an axis are for grains of all orientations side by side.", "While one sign of carrier conducts, the coefficient depends on how the relaxation time changes with energy, and not on its length. The second set of values has scattering in proportion to the density of states, which in doped crystals missed measurements by more, nearly always falling short, and sometimes had the wrong sign.", "Doping only moves the Fermi level in the static crystal's bands, which is crude at 10²¹ per cm³. Phonon drag and polarons are left out, and whether the crystal can be so doped or so heated isn't calculated.", "The remaining notes are on the crystal's structure and ground state.", "The gap in r²SCAN+rVV10 is typically 20 to 30% too narrow, by our tests."], "caution": "Some of these results are doubtful; see the notes after them.", "values": {"net_doping_per_cm3": [1e+18, 1e+19, 1e+20, 1e+21], "seebeck_coefficient_microvolt_per_K": {"300 K": [-352, -193, -116, -58], "600 K": [-568, -377, -221, -110], "900 K": [-684, -488, -302, -149]}, "seebeck_coefficient_with_scattering_by_density_of_states_microvolt_per_K": {"300 K": [-251, -72, 29, 7], "600 K": [-402, -208, -42, 19], "900 K": [-510, -313, -126, 1]}, "seebeck_coefficient_by_axis_microvolt_per_K": {"a": {"300 K": [-348, -188, -116, -59], "600 K": [-566, -375, -222, -112], "900 K": [-686, -489, -304, -153]}, "b": {"300 K": [-382, -225, -125, -56], "600 K": [-589, -397, -230, -102], "900 K": [-687, -490, -300, -136]}, "c": {"300 K": [-337, -175, -107, -59], "600 K": [-551, -361, -212, -116], "900 K": [-680, -484, -301, -158]}}, "conductivity_over_relaxation_time_1e18_per_ohm_m_s": {"300 K": [0.1, 0.89, 5.2, 26], "600 K": [0.047, 0.45, 3.7, 21], "900 K": [0.027, 0.26, 2.4, 17]}, "conductivity_over_relaxation_time_by_axis_1e18_per_ohm_m_s": {"a": {"300 K": [0.12, 1.1, 5.9, 30], "600 K": [0.055, 0.53, 4.2, 25], "900 K": [0.031, 0.31, 2.8, 20]}, "b": {"300 K": [0.071, 0.68, 5.0, 27], "600 K": [0.041, 0.4, 3.5, 21], "900 K": [0.025, 0.25, 2.3, 16]}, "c": {"300 K": [0.11, 0.94, 4.6, 21], "600 K": [0.045, 0.43, 3.3, 18], "900 K": [0.024, 0.24, 2.2, 15]}}, "undoped_seebeck_coefficient_microvolt_per_K": {"900 K": 38}, "undoped_seebeck_coefficient_with_scattering_by_density_of_states_microvolt_per_K": {"900 K": -397}, "undoped_seebeck_coefficient_by_axis_microvolt_per_K": {"a": {"900 K": -811}, "b": {"900 K": 304}, "c": {"900 K": 224}}, "undoped_conductivity_over_relaxation_time_1e18_per_ohm_m_s": {"900 K": 0.00059}, "undoped_conductivity_over_relaxation_time_by_axis_1e18_per_ohm_m_s": {"a": {"900 K": 0.00038}, "b": {"900 K": 0.00075}, "c": {"900 K": 0.00065}}, "undoped_carriers_of_each_sign_per_cm3": {"900 K": 1.1e+16}, "fermi_level_above_the_conduction_band_bottom_eV": {"300 K": [-0.03, 0.04, 0.13, 0.27], "600 K": [-0.18, -0.06, 0.07, 0.24], "900 K": [-0.38, -0.2, -0.02, 0.19]}, "conductivity_mass_in_electron_masses": {"300 K": [0.27, 0.32, 0.54, 1.1], "600 K": [0.6, 0.62, 0.77, 1.3], "900 K": [1.1, 1.1, 1.2, 1.7]}, "seebeck_mass_in_electron_masses": {"300 K": [0.33, 0.42, 0.93, 2.0], "600 K": [0.89, 0.94, 1.2, 2.0], "900 K": [1.5, 1.5, 1.6, 2.0]}, "highest_power_factor_over_relaxation_time_1e10_W_per_m_K2_s": {"300 K": 9.4, "600 K": 26, "900 K": 38}, "doping_at_that_power_factor_per_cm3": {"300 K": 5e+20, "600 K": 7e+20, "900 K": 9e+20}, "seebeck_coefficient_at_that_power_factor_microvolt_per_K": {"300 K": -78, "600 K": -127, "900 K": -158}, "with_a_coefficient_of_at_least_100_microvolt_per_K": {"highest_power_factor_over_relaxation_time_1e10_W_per_m_K2_s": {"300 K": 8.4}, "doping_at_that_power_factor_per_cm3": {"300 K": 2e+20}, "seebeck_coefficient_at_that_power_factor_microvolt_per_K": {"300 K": -100}}, "gap_of_these_bands_eV": 1.49}, "structure": {"cell": {"a": 7.843, "b": 12.168, "c": 6.66}, "sites": [["Sr", "8j", 0.1412, 0.3538, 0], ["Ca", "4a", 0, 0, 0.25], ["As", "8j", 0.2485, 0.1109, 0]], "relaxed_in": "r²SCAN+rVV10", "starting_structure": "a calculated one from the Alexandria database"}, "ground_state": {"method": "r²SCAN+rVV10", "program": "dft", "energy_above_hull_meV_per_atom": 56, "magnetic_order": "none"}, "notes_on_the_results": {"notes": ["The bands have a gap of 1.49 eV, against a gap of 1.53 eV without spin–orbit coupling.", "Within 0.3 eV of their bottom, the conduction bands have minima at Γ (one valley), at the zone-boundary point k = (0, 1, 0) (one valley, 0.08 eV higher) and at the zone-boundary point k = (0, 1, 0) (one valley, 0.15 eV higher). Here k is in the reciprocal axes of the conventional cell. Valleys with a barrier of under 15 meV between them count as one.", "The undoped values hang on the gap, and the coefficient above all on the assumption that electrons and holes have the same relaxation time. At 900 K the two sets disagree even in its sign, so the bands alone don't settle it. At 900 K they hold only for a perfect crystal, since a real one's defects can outnumber so few carriers. At 300 and 600 K the gap is too wide for the sums to give them.", "The highest power factor is sought among the dopings of 10¹⁷ to 10²¹ per cm³ that give the coefficient the carriers' own sign, and leave the Fermi level within 0.5 eV of the gap. At 300 K its coefficient is under 100 μV/K in size, so the carriers' own conduction of heat would leave a poor thermoelectric.", "The remaining notes are on the crystal's structure and ground state.", "Learned potentials relaxed some other structures of this formula and put them higher, and DFT didn't calculate them, so one may still be lower."]}, "run_times": {"this_property": ["r²SCAN single point, 2 runs (10 atoms): 11 s (32 k-points) and 16 s (135 k-points) on 4 vCPUs (AMD EPYC).", "r²SCAN single point with band energies, 2 runs (10 atoms, 32 k-points): 15 s (bands at 14 k-points) and 26 s (bands at 58 k-points) on 4 vCPUs (AMD EPYC).", "r²SCAN+SOC single point with band energies, 3 runs (10 atoms, 32 k-points): from 13 s (bands at 30 k-points) to 46 s (bands at 117 k-points) on 16 vCPUs (AMD EPYC), summing to 1.7 min.", "BoltzTraP2, band interpolation and Boltzmann transport (10 atoms, 13 bands, 211 irreducible k-points): 7 s on 4 vCPUs (Intel Xeon).", "BoltzTraP2, band interpolation and search for valleys (10 atoms, 13 bands, 211 irreducible k-points): 2 s on 4 vCPUs (Intel Xeon).", "Together these used 33 vCPU-minutes."]}}